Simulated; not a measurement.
{"formula": "Ti5FeIr4", "space_group": "P4/mmm", "property": "relaxed structure and formation energy", "method": {"name": "r²SCAN", "program": "dft", "known_error": "On magnetic metals in our tests, it missed measured formation enthalpies by 0.08 eV per atom and volumes by 2% on average. Its competing phases and elements may have used any of our builds. Put on one zero, their energies agreed within 0.13 meV per atom in nine of ten, but about one magnetic run in fifty ended in another state."}, "notes": ["The values with spin–orbit coupling rest on a further run, with no atom moved and the spins started along c. All the others leave it out.", "The hull is built from a list of measured and predicted phases of these elements, in the same method. Most of those were relaxed by a learned potential and then loosely by DFT, which in a few left the potential's cell as it was.", "In our tests the cohesive energies of 22 transition metals missed by 0.4 eV per atom on average, and a compound carries its elements' errors in proportion.", "The states at the Fermi level are averaged over about 0.1 eV.", "A label such as Ti1 counts that element's sites, in the structure's order.", "The formation energy is relative to ω-Ti (lower in r²SCAN than its usual form), ferromagnetic bcc Fe and fcc Ir.", "Our list of phases has no other structure of this formula, so none was compared.", "r²SCAN puts the magnetic metals Cr, Fe and Co too low in energy beside many of their compounds, so one that has been made can seem unstable, most of all where that element is among its competing phases. In our tests, the formation energies of CoSb, Co₂P, Zr₂Co, HfCo₂, FeGe, FeSi and Cr₃Si lay about 0.1 to 0.2 eV per atom above measured ones, but those of Pt's alloys with Cr or Fe (CrPt₃, FePt, FePt₃ and Fe₃Pt) lay about as far below.", "r²SCAN can give a metal moments that are too large, or that the real one lacks, and can choose the wrong order."], "structure": {"cell": {"a": 2.961, "c": 16.594}, "sites": [["Ti", "1a", 0, 0, 0], ["Ti", "2g", 0, 0, 0.2072], ["Ti", "2g", 0, 0, 0.4109], ["Fe", "1d", 0.5, 0.5, 0.5], ["Ir", "2h", 0.5, 0.5, 0.1062], ["Ir", "2h", 0.5, 0.5, 0.3094]], "relaxed_in": "r²SCAN", "before_relaxation": {"source": "a calculated one from the Alexandria database", "space_group": "P4/mmm", "cell": {"a": 3.16, "c": 14.831}, "sites": [["Ti", "1a", 0, 0, 0], ["Ti", "2g", 0, 0, 0.2035], ["Ti", "2g", 0, 0, 0.4063], ["Fe", "1d", 0.5, 0.5, 0.5], ["Ir", "2h", 0.5, 0.5, 0.1007], ["Ir", "2h", 0.5, 0.5, 0.3027]]}}, "values": {"formation_energy_eV_per_atom": -0.804, "energy_above_hull_meV_per_atom": 38, "cohesive_energy_eV_per_atom": 6.46, "band_gap_eV": 0.0, "states_at_fermi_level_per_eV_per_atom": 0.77, "unenhanced_sommerfeld_coefficient_mJ_per_K2_per_mol_of_atoms": 1.8, "density_g_per_cm3": 12.15, "volume_Å3_per_atom": 14.54, "magnetic_order": "ferromagnetic", "kind_of_order_is_decided_in_this_method": true, "net_moment_μB_per_formula_unit": 0.61, "formation_energy_with_spin_orbit_eV_per_atom": -0.799, "band_gap_with_spin_orbit_eV": 0.0, "states_at_fermi_level_with_spin_orbit_per_eV_per_atom": 0.76, "dimensions_of_bonding": 3, "is_polar": false, "nearest_neighbours_Å": {"Ti–Fe": 2.56, "Ti–Ir": 2.68}, "neighbours": {"Ti1": "8 Ir at 2.74 Å and 6 Ti (4 at 2.96 and 2 at 3.44 Å)", "Ti2": "8 Ir (4 at 2.68 and 4 at 2.69 Å) and 6 Ti (4 at 2.96, 1 at 3.38 and 1 at 3.44 Å)", "Ti3": "4 Fe at 2.56 Å, 4 Ir at 2.69 Å and 6 Ti (5 at 2.96 and 1 at 3.38 Å)", "Fe": "8 Ti at 2.56 Å and 4 Fe at 2.96 Å", "Ir1": "8 Ti (4 at 2.68 and 4 at 2.74 Å) and 4 Ir at 2.96 Å", "Ir2": "8 Ti at 2.69 Å and 4 Ir at 2.96 Å"}, "shortest_distances_of_other_pairs_Å": {"Fe–Ir": 3.16}, "lowest_mixture_of_other_formulas": [{"formula": "TiIr", "space_group": "Cmmm", "share_of_atoms": 0.6, "formation_energy_eV_per_atom": -0.957, "structure_is_from": "OQMD"}, {"formula": "Ti2FeIr", "space_group": "Fm-3m", "share_of_atoms": 0.4, "formation_energy_eV_per_atom": -0.669, "structure_is_from": "the Materials Project"}], "energy_above_that_mixture_meV_per_atom": 38}, "notes_on_the_results": {"notes": ["DFT reaches this structure both by itself and after a learned potential has taken the relaxation's first steps. No distortion of lower symmetry was looked for, except any that an order of spins or orbitals brings, so the crystal may be unstable against one."]}, "run_times": {"relaxation_and_ground_state": ["The learned potential PET-OMat, first guess at the structure, which DFT may not use (10 atoms): 10 s on 4 vCPUs (AMD EPYC).", "r²SCAN single point, 9 runs (10 atoms, spin-polarised): from 33 s to 3.5 min (both of those: 64 k-points) on 4 vCPUs (Intel Xeon), summing to 18 min.", "r²SCAN relaxation, 7 runs (spin-polarised): from 12 s (10 atoms, 324 k-points, 6 steps) to 4.9 min (40 atoms, 288 k-points, 5 steps) on 16 vCPUs (AMD EPYC), summing to 8.5 min.", "r²SCAN relaxation (10 atoms, 98 k-points, spin-polarised, 4 steps): 38 s on 4 vCPUs (Intel Xeon).", "r²SCAN single point, 6 runs (10 atoms): from 21 s (507 k-points, light settings) to 59 s (576 k-points, spin-polarised) on 4 vCPUs (Intel Xeon), summing to 3.7 min.", "r²SCAN single point, 18 runs (spin-polarised): from 9 s (10 atoms, 676 k-points, light settings) to 2.4 min (40 atoms, 128 k-points, light settings) on 16 vCPUs (AMD EPYC), summing to 11 min.", "r²SCAN single point with band energies (10 atoms, 1,152 k-points, bands at 169 k-points, spin-polarised): 31 s on 16 vCPUs (AMD EPYC).", "r²SCAN single point with density of states (10 atoms, 162 k-points, 1,296-point k-mesh for the density of states, spin-polarised): 14 s on 16 vCPUs (AMD EPYC).", "r²SCAN+SOC single point with density of states (10 atoms, 162 k-points, 1,296-point k-mesh for the density of states): 41 s on 16 vCPUs (AMD EPYC).", "Together these used 7.1 vCPU-hours."]}}